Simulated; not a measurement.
{"formula": "Nb3Ge", "space_group": "Pm-3n", "property": "relaxed structure and ground state", "method": {"name": "PBE+D3", "program": "dft", "in_general": "The crystal is relaxed with density functional theory in a plane-wave PAW code, using PBE+D3, with spin. That is PBE, a GGA functional, with the D3(BJ) correction for dispersion forces. DFT starts from a learned potential's guess (PET-MAD or PET-OMat) where that lies near the starting structure, and from the starting structure too where the guess goes far. A few collinear magnetic orders are tried wherever a moment survives, and the relaxation keeps the starting symmetry unless such an order lowers it. All this is at 0 K, for perfectly ordered crystals, without zero-point energy, spin–orbit coupling or a Hubbard U."}, "values": {"volume_Å3_per_atom": 16.57, "density_g_per_cm3": 8.8, "formation_energy_eV_per_atom": -0.333, "band_gap_eV": 0.0, "magnetic_order": "none"}, "structure": {"cell": {"a": 5.099}, "sites": [["Nb", "6c", 0.25, 0, 0.5], ["Ge", "2a", 0, 0, 0]], "relaxed_in": "PBE+D3", "starting_structure": "a calculated one from the Materials Project", "before_relaxation": {"space_group": "Pm-3n", "cell": {"a": 5.172}, "sites": [["Nb", "6c", 0.25, 0, 0.5], ["Ge", "2a", 0, 0, 0]]}}, "notes_on_the_results": {"notes": ["Relaxed Nb₃Ge: space group Pm-3n, 8 atoms in the primitive cell, 16.57 Å³ per atom, 8.80 g/cm³", "Neighbours: Nb has 10 Nb (2 at 2.55 and 8 at 3.12 Å) and 4 Ge at 2.85 Å. Ge has 12 Nb at 2.85 Å [icosahedron].", "Formation energy: −0.333 eV per atom, from bcc Nb (space group Im-3m) and Ge (space group Fd-3m).", "Magnetism: no moments. No lower state came from starting with parallel or opposed spins.", "Band gap (PBE+D3): none, so it is a metal. The density of states at the Fermi level, averaged over about 0.1 eV, is 1.66 per eV per atom."]}, "run_times": {"this_calculation": ["PBE+D3 single point, 11 runs: from 5 s (8 atoms, 256 k-points, spin-polarised, light settings) to 25 s (16 atoms, 128 k-points, spin-polarised, light settings) on 4 vCPUs (Intel Xeon), summing to 2.3 min.", "PBE+D3 relaxation (8 atoms, 7×7×7 k-mesh, 5 steps): 8 s on 4 vCPUs (Intel Xeon).", "PBE+D3 single point with band energies, 2 runs (8 atoms, 500 k-points, bands at 78 k-points): 9 to 10 s each on 4 vCPUs (Intel Xeon).", "s-dftd3, D3 dispersion energies at several volumes (8 atoms): 1 s on 4 vCPUs (AMD EPYC).", "Together these used 11 vCPU-minutes."]}}